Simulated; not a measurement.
{"title": "HCl splitting its H–Cl bond over Al and NH, with H₂O as the proton's relay, on AlN(10-10), with one NH₂ on each top Al and one H on each top N", "sort": "an etchant's dissociation", "process": "chemical etching, by neutral molecules or atoms in a vacuum, with no ions, light or solvent", "equation": "*Al + *NH + HCl(g) + H₂O(g) → *Al–Cl + *NH–H + H₂O(g)", "notation": "A star marks an atom that is bound to the rest of the solid, a dot a dangling bond, and (g) one molecule or atom in the gas.", "surface": "AlN(10-10), with one NH₂ on each top Al and one H on each top N.", "molecules": ["HCl, hydrogen chloride", "H₂O, water"], "series": [{"series": "A molecule parts over two of the surface's atoms (the proton's relay: H₂O; the surface: AlN(10-10), with one NH₂ on each top Al and one H on each top N; the atoms to which its halves are drawn: Al and NH)", "what_changes": "the etchant", "here": "HCl"}, {"series": "A molecule parts over two of the surface's atoms (the etchant: HCl; the surface: AlN(10-10), with one NH₂ on each top Al and one H on each top N; the atoms to which its halves are drawn: Al and NH)", "what_changes": "the proton's relay", "here": "H₂O"}, {"series": "A molecule parts over two of the surface's atoms (the etchant: HCl; the proton's relay: H₂O; the atoms to which its halves are drawn: a cation and NH)", "what_changes": "the surface and its site", "here": "AlN(10-10), with one NH₂ on each top Al and one H on each top N; Al and NH"}], "method": {"slab": "The slab was cut from the bulk crystal, with 4 bilayers and the same ending on its back. That and the lowest 2 bilayers are held. The best arrangements from annealing with the learned potential PET-MAD-S were at most 0.01 eV lower in DFT. For this record DFT relaxed all but the 72 held atoms of the slab's 144 (Al₄₈N₆₀H₃₆), in a periodic cell of 10.56 by 9.95 Å at 118° (0.93 nm²) that is 27.5 Å high. The cell's sides and the held atoms' places were set beforehand, with our DFT code, another plane-wave PAW code.", "dft": "Plane-wave PAW DFT in VASP 6.6.1, with a cutoff of 500 eV, the Γ point alone, Gaussian smearing of 0.01 eV and a dipole correction. Each gas is one molecule in a box, at the same cutoff. The PAW datasets are VASP's Al, Cl_h, H_GW, N_GW_new and O_GW_new, whose projectors are applied in real space on slabs. Structures were converged on r²SCAN+rVV10's own forces, to 0.03 eV/Å unless a doubt says otherwise, by our optimiser, in which a learned potential only chooses the next point. A few later relaxations took BFGS steps instead. Each energy is then a single point from a fresh start, with its total moment held at a whole number. Where a closed shell on a slab had orbitals that polarise easily, or a narrow gap, a start with opposed moments was tried too, and a triplet if that won, if the gap was narrow or, in r²SCAN+rVV10, if one atom had filled and empty levels close together. A molecule with a small gap was tried at other total moments. Other methods began from r²SCAN+rVV10's moments, and on a slab kept an open shell's total. The lowest state is given, and that search can miss a lower one. The values in HSE06-D3(BJ), rev-vdW-DF2 and RPBE are such single points on r²SCAN+rVV10's structures, and not those methods' own minima or saddles. RPBE has no dispersion term, so can put a state that dispersion binds, as it does a large adsorbed molecule, far too high. Short launches in RPBE start each run, seed its spins, and print the charges of r²SCAN+rVV10's orbitals, which they then hold still. Their energies and forces, of which VASP can warn, aren't used. HSE06's exact exchange is on VASP's coarser grid (PRECFOCK = Fast), which by an estimate puts about 1% of such cases off by 0.02 to 0.05 eV, or over 10% of a small value.", "search": "Paths were searched with the potential PET-MAD (PET-MAD-S 1.6, learned from r²SCAN without spin), with D3(BJ) added. From 6 choices of reacting atoms it relaxed 240 poses with the bonds half made, tried to climb from 41 of them to saddles, and drove the bonds from 78 other starts, and found 0 paths. The choices were of these sorts: over two bonded atoms; over two atoms that aren't bonded. A path, or another reaction altogether, may exist. Beside those counts, a second search from 39 new starts, with another learned potential, offered DFT no further path.", "zero_point_terms": "They are harmonic, from the vibrations of 15 atoms at and around the reacting bonds, with all the others held. DFT's are from central differences of 0.03 Å, which soften the turning of an X–H, so that a free H₂'s or HF's reads up to about 200i cm⁻¹. "}, "known_errors": ["This sort of step hasn't been checked against measurements. Where 17 saddles from the same search were set against experiments, mostly for small molecules on silicon and metals, r²SCAN+rVV10's energy from the gas was off by 0.38 eV on average (70% of their mean size), and too low in 16. These checks, and any counts of repeated searches, are from calculations in our DFT code, another code. The quickest 26 of 28 steps that were searched afresh in both codes had the same sort of outcome, though in one a search found only a part of the path. Their r²SCAN+rVV10 barriers and other energies differed by a mean 0.018 eV (under 2%), and by at most 0.05 eV but for two reaction energies (0.13 and 0.28 eV), whose searches probably found different products. The other 2 weren't compared.", "In a random 44 steps with a whole barrier, a harder search from another seed moved that by a mean 0.04 eV (3%), and lowered no highest saddle by over 0.05 eV, but in two it found only a barrier 0.3 or 0.5 eV (5 or 48%) higher. Of eight with a partial or stray path, it lowered one by 1.05 eV (75% of those barriers' mean). Of 11 with no barrier, it gave a saddle in one. ", "Energies are electronic ones, extrapolated to no smearing, with no zero-point, thermal or entropy terms and no spin–orbit coupling. They hold for this slab and coverage, and the slab's size wasn't varied for this case."], "reacting_bonds": {"mechanism_searched": "The molecule's Cl goes to Al. Its H goes to NH. The proton goes by way of H₂O, which takes it and gives up one of its own.", "where_the_product's_search_began": "over two bonded atoms", "bonds_to_form": ["Al85–Cl145", "O147–H146", "N91–H148"], "bonds_to_break": ["Cl145–H146", "O147–H148"]}, "outcome": "No path for this step was found, so the barrier is unknown. The search ended thus: “The search with the potential found no path.” The product is the lowest that a separate search with the potential found, relaxed by DFT. That was the first search's, and a lower one was then found.", "values": [{"quantity": "barrier", "definition": "No path was found.", "eV": null}, {"quantity": "reaction energy", "definition": "The energy of the products apart less that of the reactants apart. It's negative where the step releases energy.", "eV": {"r²SCAN+rVV10": 1.54, "HSE06-D3(BJ)": 1.48, "rev-vdW-DF2": 1.58, "RPBE": 2.3}, "agreement": "The slab's 3 methods with dispersion agree on the sign, and span 0.10 eV, or 6% of r²SCAN+rVV10's value. RPBE, without dispersion, has the same sign as r²SCAN+rVV10.", "zero_point_term_to_add_eV": {"r²SCAN+rVV10": 0.17}}, {"quantity": "reaction energy to the lowest product found", "definition": "The same equation's energy, to the lowest product found, which another step's search on this surface had reached, and DFT relaxed again here. No path to that product was calculated. This case's series take this value. In it Al76 is bonded to N106, N93, N100, N82 and Cl145; N91 is bonded to H148, H115, Al74 and Al85; Cl145 is bonded to Al76; H148 is bonded to N91. The lowest product also has Al76–N100 and Al76–N106 formed, and N69–Al76 parted, which its energy includes.", "eV": {"r²SCAN+rVV10": 1.13, "HSE06-D3(BJ)": 1.22, "rev-vdW-DF2": 1.21, "RPBE": 1.74}, "agreement": "The slab's 3 methods with dispersion agree on the sign, and span 0.09 eV, or 8% of r²SCAN+rVV10's value. RPBE, without dispersion, has the same sign as r²SCAN+rVV10."}], "states": {"about": "All of these are r²SCAN+rVV10's, unless a key names another method. An atom's number is its place in the cell, and a bonded neighbour is any atom within about 1.3 times the sum of the covalent radii, which at a saddle can be a mere contact. Stiff vibrations are the harmonic ones above 1300 cm⁻¹, of the atoms around the reacting bonds alone. A slab's gap and edges are those of the whole thin slab at its k-points, surface states and underside included, so they aren't the material's own. Where a molecule has no bound empty level, its LUMO is a state of its box. The dipole is the whole cell's, and is positive where its positive end is on top. Bader's charges are from VASP's smooth valence density, in basins that critic2 found, and in tests lay up to 0.23 e from those of our DFT code (about 6% of Si's, and 10% of H's). ", "in_order": [{"state": "the surface before the step", "is": "a minimum", "stiff_vibrations_per_cm": [1570, 3288, 3459, 3555], "bonded_neighbours_Å": {"Al85": "N97 1.83, N81 1.89, N91 1.90, N79 1.90", "N91": "H115 1.03, Al74 1.88, Al76 1.88, Al85 1.90"}, "bader_charges_e": {"Al85": 2.42, "N91": -2.08}, "gap_eV": {"r²SCAN+rVV10": 4.14, "HSE06-D3(BJ)": 4.91}, "band_edges_from_the_vacuum_eV": {"r²SCAN+rVV10": {"highest_filled": -5.28, "lowest_empty": -1.14}, "HSE06-D3(BJ)": {"highest_filled": -5.93, "lowest_empty": -1.01}}, "dipole_e_Å": 0.0}, {"state": "the first arriving gas", "is": "a molecule of HCl", "lengths_Å": {"Cl145–H146": 1.28}, "stiff_vibrations_per_cm": [2979], "bonded_neighbours_Å": {"Cl145": "H146 1.28", "H146": "Cl145 1.28"}, "bader_charges_e": {"Cl145": -0.3, "H146": 0.3}, "homo_lumo_gap_eV": {"r²SCAN+rVV10": 7.79, "HSE06-D3(BJ)": 8.3}}, {"state": "the second arriving gas", "is": "a molecule of H₂O", "lengths_Å": {"O147–H148": 0.96}, "stiff_vibrations_per_cm": [1629, 3778, 3882], "bonded_neighbours_Å": {"O147": "H148 0.96, H149 0.96", "H148": "O147 0.96"}, "bader_charges_e": {"O147": -1.25, "H148": 0.62}, "homo_lumo_gap_eV": {"r²SCAN+rVV10": 7.19, "HSE06-D3(BJ)": 7.95}}, {"state": "the surface after the step", "is": "a minimum", "lengths_Å": {"Al85–Cl145": 2.31, "N91–H148": 1.02}, "stiff_vibrations_per_cm": [1568, 1580, 3297, 3394, 3496, 3590], "bonded_neighbours_Å": {"Al85": "N97 1.86, N81 1.96, N79 1.98, Cl145 2.31", "N91": "H148 1.02, H115 1.02, Al74 1.85, Al76 1.87", "Cl145": "Al85 2.31", "H148": "N91 1.02"}, "bader_charges_e": {"Al85": 2.4, "N91": -1.78, "Cl145": -0.81, "H148": 0.38}, "gap_eV": {"r²SCAN+rVV10": 3.9, "HSE06-D3(BJ)": 4.63}, "band_edges_from_the_vacuum_eV": {"r²SCAN+rVV10": {"highest_filled": -5.57, "lowest_empty": -1.67}, "HSE06-D3(BJ)": {"highest_filled": -6.24, "lowest_empty": -1.61}}, "dipole_e_Å": -0.3, "other_bonds_since_the_reactants": "Al85–N91 parted"}, {"state": "the leaving gas", "is": "a molecule of H₂O", "lengths_Å": {"O147–H146": 0.96}, "stiff_vibrations_per_cm": [1634, 3779, 3883], "bonded_neighbours_Å": {"H146": "O147 0.96", "O147": "H149 0.96, H146 0.96"}, "bader_charges_e": {"H146": 0.61, "O147": -1.22}, "homo_lumo_gap_eV": {"r²SCAN+rVV10": 7.2, "HSE06-D3(BJ)": 7.96}}]}, "structures": {"about": "Positions in Å of the reacting groups and the atoms that hold them, with the vacuum along +z. The minima and saddles are r²SCAN+rVV10's. The slab is periodic in its plane, so two bonded atoms may be printed a cell apart.", "the surface before the step": "Al74 -4.70 8.79 16.58; Al76 -1.96 10.26 16.58; N79 -3.23 6.07 16.61; N81 -0.49 7.53 16.61; Al85 -2.12 7.30 17.54; N91 -3.03 8.96 17.42; N97 -1.75 6.82 19.26; H115 -3.24 9.33 18.36", "the surface after the step": "Al74 -4.84 8.84 16.49; Al76 -1.91 10.35 16.51; N79 -3.16 6.08 16.74; N81 -0.52 7.45 16.74; Al85 -1.81 6.72 18.03; N91 -3.17 9.16 17.22; N97 -1.63 5.56 19.47; H115 -3.18 9.19 18.25; Cl145 -1.93 8.35 19.66; H148 -2.72 8.28 16.97"}, "run_times": ["search for the step's paths with the learned potential PET-MAD and D3(BJ), 2 runs (149 atoms): 8,947 to 17,850 s each on 16 vCPUs (AMD EPYC).", "starts for a second search with the learned potential PET-MAD and D3(BJ), 2 runs (149 atoms): 415 to 597 s each on 8 vCPUs (AMD EPYC).", "searches for saddles and their ends with a learned potential, and not DFT, 2 runs (149 atoms): 157 to 165 s each on one shared H100.", "search for the lowest product with the learned potential PET-MAD and D3(BJ) (149 atoms): 758 s on 16 vCPUs (AMD EPYC).", "r²SCAN+rVV10 relaxation in VASP, with the learned potential PET-MAD choosing the steps, 2 runs (144 to 146 atoms): 193 to 349 s each on 32 vCPUs (AMD EPYC).", "r²SCAN+rVV10 single point in VASP, after a rough start in RPBE, 3 runs (144 to 146 atoms): 199 to 295 s each on 32 vCPUs (AMD EPYC).", "r²SCAN+rVV10 relaxation of a molecule in VASP, with the learned potential PET-MAD choosing the steps, 3 runs (2 to 3 atoms): 57 to 79 s each on 8 vCPUs (AMD EPYC).", "r²SCAN+rVV10 single point of a molecule in VASP, after a rough start in RPBE, 3 runs (2 to 3 atoms): 91 to 111 s each on 8 vCPUs (AMD EPYC).", "r²SCAN+rVV10 relaxation in VASP, by BFGS steps (146 atoms): 690 s on 32 vCPUs (Intel Xeon).", "rev-vdW-DF2 single point in VASP, after a rough start in RPBE, 3 runs (144 to 146 atoms): 118 to 183 s each on 16 vCPUs (AMD EPYC).", "RPBE single point in VASP, after a rough start in RPBE, 3 runs (144 to 146 atoms): 143 to 163 s each on 16 vCPUs (AMD EPYC).", "HSE06-D3(BJ) single point in VASP, after a rough start in RPBE, 3 runs (144 to 146 atoms): 305 to 654 s each on 32 vCPUs (AMD EPYC, Intel Xeon).", "rev-vdW-DF2 single point of a molecule in VASP, after a rough start in RPBE, 3 runs (2 to 3 atoms): 33 to 48 s each on 8 vCPUs (AMD EPYC, Intel Xeon).", "RPBE single point of a molecule in VASP, after a rough start in RPBE, 3 runs (2 to 3 atoms): 19 to 26 s each on 8 vCPUs (AMD EPYC, Intel Xeon).", "HSE06-D3(BJ) single point of a molecule in VASP, after a rough start in RPBE, 3 runs (2 to 3 atoms): 25 to 37 s each on 8 vCPUs (AMD EPYC, Intel Xeon).", "r²SCAN+rVV10 force constants by finite differences in VASP, 2 runs (144 to 146 atoms): 3,541 to 4,172 s each on 32 vCPUs (AMD EPYC).", "r²SCAN+rVV10 force constants by finite differences in VASP, 3 runs (2 to 3 atoms): 339 to 425 s each on 8 vCPUs (AMD EPYC, Intel Xeon)."]}